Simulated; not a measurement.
{"formula": "CaMgPdGe2", "space_group": "I-4m2", "property": "Bader charges", "method": {"name": "r²SCAN, with Bader's analysis of the density", "program": "our DFT code", "known_error": "In our tests on over 100 crystals, our DFT code's and VASP's mean charges of an element differed by 0.01 e in the median, and by about 0.3 e at most, in perchlorates, where our DFT code's match a calculation with all the electrons."}, "notes": ["A Bader charge is not an oxidation state: in a salt it's usually smaller, and in an alloy it also counts how the atoms share the space.", "Our own script averages the atoms' charges, and gives any maximum of the density on a bond between two like atoms of a non-metal or metalloid to those atoms.", "Electrons between the atoms, as in an electride, count as an atom's unless the density has a maximum there."], "values": {"mean_charges_e": {"Ca": 1.4, "Mg": 1.58, "Pd": -0.9, "Ge": -1.04}, "mean_basin_volumes_Å3": {"Ca": 14.2, "Mg": 6.0, "Pd": 24.7, "Ge": 26.4}}, "structure": {"cell": {"a": 4.17, "c": 11.229}, "sites": [["Ca", "2a", 0, 0, 0], ["Mg", "2c", 0, 0.5, 0.25], ["Pd", "2d", 0, 0.5, 0.75], ["Ge", "4e", 0, 0, 0.392]], "relaxed_in": "r²SCAN", "starting_structure": "a calculated one from the Alexandria database"}, "ground_state": {"method": "r²SCAN", "program": "our DFT code", "energy_above_hull_meV_per_atom": 12, "magnetic_order": "none"}, "run_times": {"this_property": ["Our DFT code, r²SCAN single point with Bader charges (5 atoms, 864 k-points): 21 s on 4 vCPUs (AMD EPYC)."]}}